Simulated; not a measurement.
{"formula": "Tb5Ge3C", "space_group": "P6_3/mcm", "property": "orbital make-up of the electronic states", "method": {"name": "r²SCAN, with Löwdin's projections of the states", "program": "our DFT code", "known_error": "In our tests on 61 crystals, our DFT code and VASP agreed within 0.05 eV on a centre and 1 point on a share nine times in ten, but another choice of orbitals often changes a share by 10 to 60% of itself, and typically moves a centre by 0.1 eV, or by 0.3 for an early metal's d and 0.7 for a metal's p."}, "notes": ["Our DFT code projects the states on free atoms' orbitals, made orthogonal by Löwdin's method, and our own script averages over energy, so counts and shares are approximate.", "A shell's centre is the mean energy of the middle 80% of its filled states, over all its element's atoms, and its marks are the means around their 10% and 90% points. Its count includes its share of the bonds, so a formally empty shell has one too.", "Energies are from the Fermi level, and states are counted down to −17 eV. A shell may have gaps between its marks, so its centre is a mean and needn't be a level. Weight in a distant band can pull a mark far out, and the centre too.", "Densities of states are of both spins, and are converged to about 5%, except beside narrow peaks and in dips. Those at the Fermi level are averaged over about 0.1 eV, so beside a steep edge they take in its tail.", "The rest of the states lies in shells that aren't named, such as most elements' outer s, or in no orbital, as between the atoms. Most metals' empty p shells aren't projected on, so their neighbours' counts and shares take in part of that weight.", "The d shell of Tb is wide enough to take in part of the neighbours' states, so its weight in the filled states and at the Fermi level can be too high.", "The remaining notes are on the crystal's structure and ground state.", "Tb is calculated as trivalent, with its 4f electrons held in the core, so their moment and levels are left out. Its PAW file is pslibrary's, regenerated with an added f projector that was set by agreement with VASP."], "structure": {"cell": {"a": 8.504, "c": 6.538}, "sites": [["Tb", "4d", "1/3", "2/3", 0], ["Tb", "6g", 0.2206, 0, 0.25], ["Ge", "6g", 0.5893, 0, 0.25], ["C", "2b", 0, 0, 0]], "relaxed_in": "r²SCAN", "starting_structure": "a calculated one from the Materials Project"}, "values": {"filled_shells": {"Tb 5d": {"electrons_per_atom": 2.0, "centre_eV": null, "lower_mark_eV": null, "upper_mark_eV": -0.4}, "Ge 4s": {"electrons_per_atom": 1.4, "centre_eV": -7.97, "lower_mark_eV": -8.6, "upper_mark_eV": -6.3}, "Ge 4p": {"electrons_per_atom": 3.1, "centre_eV": -1.72, "lower_mark_eV": -3.3, "upper_mark_eV": -0.5}, "C 2p": {"electrons_per_atom": 3.2, "centre_eV": -1.64, "lower_mark_eV": -3.0, "upper_mark_eV": -0.5}}, "states_at_the_fermi_level_per_eV_per_atom": 0.76, "mean_states_per_eV_per_atom_in_ranges_from_the_fermi_level": {"−1.5 to 0 eV": 0.71, "−0.3 to 0 eV": 0.7, "0 to 0.3 eV": 0.37, "0 to 1.5 eV": 0.44}, "shares_at_the_fermi_level_percent": {"Tb 5d": 53, "Ge 4p": 31, "C 2p": 12, "the rest": 3}, "states_at_the_fermi_level_per_eV_per_atom_of_its_element": {"Tb 5d": 0.73, "Ge 4s": 0.007, "Ge 4p": 0.71, "C 2p": 0.82}}, "ground_state": {"method": "r²SCAN", "program": "our DFT code", "energy_above_hull_meV_per_atom": 32, "magnetic_order_without_4f_moments": "none"}, "notes_on_the_results": {"notes": ["Part of Tb 5d lies far down, among the s bands, which pull its lower mark down to −7.4 eV, and can pull its centre too, which comes out at −2.19 eV, so neither is given as a value.", "Within 1.5 eV of the Fermi level the density of states, per eV and atom and averaged over about 0.1 eV, is highest (1.05) at the lower end of that range. Within 1.5 eV of the Fermi level it is lowest (0.12) at +0.25 eV."]}, "run_times": {"this_property": ["Our DFT code, r²SCAN single point with density of states (18 atoms, 150 k-points, 810-point k-mesh for the density of states): 36 s on 16 vCPUs (AMD EPYC)."]}}